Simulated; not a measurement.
{"formula": "Y2MnFeO6", "space_group": "P2_1/c", "property": "dielectric response", "method": {"name": "r²SCAN+U (U = 1.7 eV on Mn and 2.5 eV on Fe) finite displacements for the vibrations and the Born charges, by forces and Berry phases, and HSE06 perturbation theory for the electronic permittivity, at 0 K, in its magnetic order", "program": "dft", "known_error": "In our tests of this method on magnetic insulators in which HSE06 gave a value, most of them with a U, the electronic permittivity was typically 5% from the measured one (12 crystals, whose mean errors reached 10%), and the static one typically 7% (15, many measured at room temperature, whose mean errors reached 21%)."}, "notes": ["Perturbation theory here doesn't take r²SCAN with spin, so the electronic permittivity is HSE06's, on the same structure.", "The indices and the reflectance, at normal incidence, hold well below the gap and above the vibrations, and the polarisability is by Clausius and Mossotti's relation. A single permittivity is a mean over directions, and the single index and the reflectance follow from the mean electronic permittivity. The principal indices are listed lowest first, and the birefringence is their spread.", "Tensors have x along a and y in the plane of a and b, and a Born tensor is that of the atom at its site's listed position, with a row for each direction of the field. An element's sites are numbered in the structure's order.", "The listed frequencies are harmonic, at Γ and transverse, with each degenerate set given once. Stability away from Γ wasn't calculated.", "The remaining notes are on the crystal's structure and ground state.", "In our tests on oxides, the gap in r²SCAN with a U missed measured ones by 0.5 eV on average, and was about as often too wide as too narrow.", "r²SCAN+U can choose the wrong magnetic order, or give one to a crystal that really has none."], "caution": "Some of these results are doubtful; see the notes after them.", "values": {"static_permittivity": 22.4, "electronic_permittivity": 5.0, "ionic_permittivity": 17.4, "refractive_index": 2.24, "principal_refractive_indices": [2.202, 2.237, 2.271], "birefringence": 0.069, "reflectance_below_the_gap": 0.146, "electronic_polarisability_Å3_per_formula_unit": 15.4, "static_permittivity_tensor": [[22.6, 0, 1.0], [0, 21.4, 0], [1.0, 0, 23.2]], "electronic_permittivity_tensor": [[5.04, 0, -0.15], [0, 5.01, 0], [-0.15, 0, 4.97]], "born_charges_e": [{"site": "Y", "mean": 3.82, "tensor": [[3.94, -0.42, -0.09], [-0.08, 3.85, 0.04], [-0.12, -0.15, 3.68]]}, {"site": "Mn", "mean": 3.36, "tensor": [[3.22, -0.02, 0.09], [0.19, 3.18, 0.18], [-0.59, 0.32, 3.68]]}, {"site": "Fe", "mean": 4.07, "tensor": [[4.03, -0.2, -0.41], [0.14, 4.18, -0.04], [0.04, -0.31, 4.0]]}, {"site": "O1", "mean": -2.49, "tensor": [[-2.24, -0.19, 0.08], [-0.29, -1.88, -0.03], [0.36, -0.14, -3.34]]}, {"site": "O2", "mean": -2.56, "tensor": [[-2.73, 0.3, 0.06], [0.35, -2.75, 0.12], [0.02, 0.08, -2.18]]}, {"site": "O3", "mean": -2.5, "tensor": [[-2.6, -0.51, 0.1], [-0.45, -2.9, 0.2], [0.01, 0.15, -1.99]]}], "infrared_active_frequencies_cm-1": [104, 121, 128, 163, 168, 178, 200, 202, 227, 244, 251, 258, 258, 286, 300, 305, 328, 338, 346, 347, 349, 389, 396, 443, 467, 489, 496, 518, 524, 529, 554, 562, 582], "permittivity_that_each_adds": [0.08, 0.01, 0.58, 0.3, 3.27, 0.05, 1.75, 0.57, 0.19, 1.55, 1.88, 0.6, 0.7, 0.08, 0.06, 0.27, 0.3, 0.29, 1.43, 0.83, 0.1, 0.01, 0.69, 0.71, 0.41, 0.0, 0.06, 0.0, 0.01, 0.08, 0.17, 0.37, 0.0], "other_optical_frequencies_cm-1": [147, 150, 162, 180, 187, 217, 254, 274, 304, 317, 328, 329, 333, 347, 401, 418, 450, 475, 488, 500, 534, 600, 628, 638], "highest_polar_longitudinal_frequency_cm-1": 707}, "structure": {"cell": {"a": 5.284, "b": 5.718, "c": 9.114, "beta": 124.88}, "sites": [["Y", "4e", 0.2706, 0.0765, 0.751], ["Mn", "2a", 0, 0, 0], ["Fe", "2d", 0.5, 0, 0.5], ["O", "4e", 0.1308, 0.0388, 0.2431], ["O", "4e", 0.2563, 0.6813, 0.0589], ["O", "4e", 0.3597, 0.187, 0.0537]], "relaxed_in": "r²SCAN+U (U = 1.7 eV on Mn and 2.5 eV on Fe)", "starting_structure": "a calculated one from the Materials Project"}, "ground_state": {"method": "r²SCAN+U", "program": "dft", "energy_above_hull_meV_per_atom": 20, "magnetic_order": "antiferromagnetic"}, "notes_on_the_results": {"notes": ["Of the 17.4 that the ions add to the mean permittivity, 3.27 comes from the vibration at 168 cm⁻¹ (kinetic energy 54% O and 34% Y), 1.88 from that at 251 cm⁻¹ (31% Fe, 27% Mn, 26% O and 17% Y) and 1.75 from that at 200 cm⁻¹ (47% Y, 30% O, 13% Fe and 11% Mn). The lowest vibration that adds 0.1 or more is at 128 cm⁻¹ (52% Y and 31% Fe), and adds 0.58. The polar vibrations' mean frequency, weighted by what each adds and taken over inverse squares, is 225 cm⁻¹.", "The lowest optical vibration's kinetic energy is 69% Y, 16% Fe and 11% O, and the highest one's 100% O.", "Where the gap without exact exchange is narrow or closed, as it is here, HSE06's electronic permittivity can be far off.", "The structure's symmetry forbids piezoelectricity.", "For comparison, the crystal was relaxed again and calculated wholly in PBEsol, with a U of 3.5 eV on Fe and 3.9 eV on Mn. Its volume there is 1.0% smaller. Its gap on the k-mesh is then 0.87 eV. That gives a mean electronic permittivity of 6.62 and a static one of 25.2, with the lowest vibration at 99 cm⁻¹. That relaxation, and any run in PBEsol with phonons or Berry phases, count in this record's times, but not in its values."]}, "run_times": {"this_property": ["r²SCAN+U finite-difference Γ-point phonons with their ground state (20 atoms, 96 k-points, spin-polarised): 19 min on 16 vCPUs (Intel Xeon 6975P-C).", "r²SCAN+U single point with Berry-phase polarisation, 8 runs (20 atoms, 245 k-points, spin-polarised): 60 s to 2.5 min each on 16 vCPUs (Intel Xeon), summing to 14 min.", "r²SCAN+U single point with Berry-phase polarisation, 19 runs (20 atoms, 245 k-points, spin-polarised): 1.7 to 4.7 min each on 4 vCPUs, summing to 63 min.", "r²SCAN+U single point with Berry-phase polarisation, 4 runs (20 atoms, 245 k-points, spin-polarised): 5 s each on one H100 GPU, summing to 21 s.", "HSE06 single point (20 atoms, 36 k-points, spin-polarised): 4.0 min on 16 vCPUs (AMD EPYC 9R45).", "HSE06 DFPT permittivity and Born charges with their ground state (20 atoms, 36 k-points, further k-points of its own for the field's response, spin-polarised): 6.8 min on 32 vCPUs (AMD EPYC).", "PBEsol+U single point, 4 runs (20 atoms, spin-polarised): from 12 s (24 k-points, light settings) to 80 s (48 k-points) on 4 vCPUs, summing to 3.1 min.", "PBEsol+U single point, 2 runs (20 atoms, spin-polarised): 6 s (24 k-points, light settings) and 20 s (180 k-points) on 16 vCPUs.", "PBEsol+U search for the lowest filling of the orbitals, 2 runs (20 atoms, 12 k-points, spin-polarised, light settings): 6 to 11 s each on 4 vCPUs (Intel Xeon 6975P-C).", "PBEsol+U relaxation (20 atoms, 90 k-points, spin-polarised, 6 steps): 23 s on 16 vCPUs (AMD EPYC).", "PBEsol+U single point with band energies (20 atoms, 180 k-points, bands at 295 k-points, spin-polarised): 93 s on 4 vCPUs (Intel Xeon 6975P-C).", "PBEsol+U single point with band energies, 2 runs (20 atoms, 180 k-points, spin-polarised): 15 s (bands at 30 k-points) and 44 s (bands at 90 k-points) on 16 vCPUs.", "PBEsol+U DFPT Γ-point phonons, permittivity and Born charges with their ground state (20 atoms, 96 k-points, further k-points of its own for the field's response, spin-polarised): 9.2 min on 16 vCPUs (Intel Xeon).", "Together these used 21 vCPU-hours and 21 s of an H100."]}}